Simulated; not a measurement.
{"formula": "Ni9InSb2", "space_group": "P4/mmm", "property": "orbital make-up of the electronic states", "method": {"name": "r²SCAN, with Löwdin's projections of the states", "program": "our DFT code", "known_error": "In our tests on 61 crystals, our DFT code and VASP agreed within 0.05 eV on a centre and 1 point on a share nine times in ten, but another choice of orbitals often changes a share by 10 to 60% of itself, and typically moves a centre by 0.1 eV, or by 0.3 for an early metal's d and 0.7 for a metal's p."}, "notes": ["Our DFT code projects the states on free atoms' orbitals, made orthogonal by Löwdin's method, and our own script averages over energy, so counts and shares are approximate.", "A shell's centre is the mean energy of the middle 80% of its filled states, over all its element's atoms, and its marks are the means around their 10% and 90% points. Its count includes its share of the bonds, so a formally empty shell has one too.", "Energies are from the Fermi level, and states are counted down to −12 eV, or −17 for In 5s, In 5p, Sb 5s and Sb 5p. A shell may have gaps between its marks, so its centre is a mean and needn't be a level. Weight in a distant band can pull a mark far out, and the centre too.", "Densities of states are of both spins, and are converged to about 5%, except beside narrow peaks and in dips. Those at the Fermi level are averaged over about 0.1 eV, so beside a steep edge they take in its tail.", "The rest of the states lies in shells that aren't named, such as most elements' outer s, or in no orbital, as between the atoms. Most metals' empty p shells aren't projected on, so their neighbours' counts and shares take in part of that weight.", "These states are calculated without spin–orbit coupling, which would split In 5p and Sb 5p."], "structure": {"cell": {"a": 3.691, "c": 11.059}, "sites": [["Ni", "1a", 0, 0, 0], ["Ni", "2e", 0, 0.5, 0.5], ["Ni", "2g", 0, 0, 0.3372], ["Ni", "4i", 0, 0.5, 0.1696], ["In", "1c", 0.5, 0.5, 0], ["Sb", "2h", 0.5, 0.5, 0.331]], "relaxed_in": "r²SCAN", "starting_structure": "a calculated one from the Alexandria database"}, "values": {"filled_shells": {"Ni 3d": {"electrons_per_atom": 8.9, "centre_eV": -1.91, "lower_mark_eV": -3.7, "upper_mark_eV": -0.7}, "In 5s": {"electrons_per_atom": 1.3, "centre_eV": -6.78, "lower_mark_eV": -9.1, "upper_mark_eV": -2.4}, "In 5p": {"electrons_per_atom": 2.5, "centre_eV": -4.13, "lower_mark_eV": -7.5, "upper_mark_eV": -1.9}, "Sb 5s": {"electrons_per_atom": 1.6, "centre_eV": -11.03, "lower_mark_eV": -12.7, "upper_mark_eV": -4.3}, "Sb 5p": {"electrons_per_atom": 3.5, "centre_eV": -5.51, "lower_mark_eV": -7.6, "upper_mark_eV": -2.7}}, "states_at_the_fermi_level_per_eV_per_atom": 0.36, "mean_states_per_eV_per_atom_in_ranges_from_the_fermi_level": {"−1.5 to 0 eV": 2.0, "−0.3 to 0 eV": 0.49, "0 to 0.3 eV": 0.59, "0 to 1.5 eV": 0.47}, "shares_at_the_fermi_level_percent": {"Ni 3d": 82, "Sb 5p": 12, "In 5p": 2, "the rest": 4}, "states_at_the_fermi_level_per_eV_per_atom_of_its_element": {"Ni 3d": 0.39, "In 5s": 0.005, "In 5p": 0.097, "Sb 5s": 0.005, "Sb 5p": 0.25}}, "ground_state": {"method": "r²SCAN", "program": "our DFT code", "energy_above_hull_meV_per_atom": 31, "magnetic_order": "none"}, "notes_on_the_results": {"notes": ["Within 1.5 eV of the Fermi level the density of states, per eV and atom and averaged over about 0.1 eV, is highest (3.88) at −1.30 eV. It stays above half of that from −1.63 to −0.78 eV, which reaches beyond those 1.5 eV. Within 1.5 eV of the Fermi level it is lowest (0.28) at the upper end of that range."]}, "run_times": {"this_property": ["Our DFT code, r²SCAN single point with density of states (12 atoms, 400 k-points, 1,944-point k-mesh for the density of states): 25 s on 16 vCPUs (AMD EPYC)."]}}